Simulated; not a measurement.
{"formula": "FeN", "space_group": "P6_3/mmc", "property": "magnetic ground state among collinear orders", "method": {"name": "r²SCAN", "program": "dft", "known_error": "On metals of V to Ni other than oxides and halides in our tests, it told rightly whether a magnet has a net moment or is an antiferromagnet in 82 of 96, made strong magnets' net moments 14% too large on average, and gave moments to 13 of 22 that have no magnetic order. Its competing phases and elements may have used one too. Put on one zero, their energies agreed within 0.13 meV per atom in nine of ten, but about one magnetic run in fifty ended in another state."}, "notes": ["The moments are spins alone, and a site's is that within a sphere whose radius is about 0.4 of its atom's shortest bond.", "A real form can lie above another if it is made at high pressure or temperature. DFT can also misrank two forms, as r²SCAN puts rutile above anatase, and hcp Co above bcc.", "r²SCAN can give a metal moments that are too large, or that the real one lacks, and can choose the wrong order."], "caution": "Some of these results are doubtful; see the notes after them.", "values": {"magnetic_order": "antiferromagnetic", "kind_of_order_is_decided_in_this_method": true, "net_moment_μB_per_formula_unit": 0.0, "site_moments_μB": {"Fe": [2.89, -2.89]}, "list_of_orders": [{"order": "the ground state's order (spins opposed in all of the Fe–Fe pairs at 2.52 Å, none at 2.82 Å and all at 3.78 Å)", "energy_meV_per_magnetic_atom": -108}, {"order": "spins opposed in half of the Fe–Fe pairs at 2.52 Å, none at 2.82 Å and half at 3.78 Å (2.3 μB on Fe)", "energy_meV_per_magnetic_atom": -12.3}, {"order": "parallel spins (2.1 μB on Fe)", "energy_meV_per_magnetic_atom": 0}, {"order": "spins opposed in all of the Fe–Fe pairs at 2.52 Å, 2/3 at 2.82 Å and 1/3 at 3.78 Å", "energy_meV_per_magnetic_atom": 49}]}, "structure": {"cell": {"a": 2.819, "c": 5.039}, "sites": [["Fe", "2a", 0, 0, 0], ["N", "2c", "1/3", "2/3", 0.25]], "relaxed_in": "r²SCAN", "starting_structure": "a calculated one from the Materials Project"}, "ground_state": {"method": "r²SCAN", "program": "dft", "energy_above_hull_meV_per_atom": 172}, "notes_on_the_results": {"notes": ["By their coarse meshes of k-points, the list's energies can be several meV off.", "The crystal lies 172 meV per atom above another structure of this formula, a measured one (COD 1535284) in space group F-43m.", "Spins are opposed in all of the Fe–Fe pairs at 2.52 Å and in none at 2.82 Å. The spins form alternating (001) layers, 2.5 Å apart.", "This is the lowest state found from 22 collinear starts. The list's distances and energies, per Fe, are from rougher runs with fewer k-points, on one structure close to the final one. With the two compared states relaxed and with the full k-points, this state lies 18.1 meV per Fe below parallel spins. The list leaves out further states, from +101 up."]}}